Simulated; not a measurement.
{"formula": "K3Li2F6", "space_group": "Fmmm", "property": "relaxed structure and formation energy", "method": {"name": "r²SCAN", "program": "dft", "known_error": "On oxides and halides in our tests, it missed measured formation enthalpies by 0.07 eV per atom and volumes by 1% on average. Its competing phases and elements may have used any of our builds. Put on one zero, their energies agreed within 0.13 meV per atom in nine of ten, but about one magnetic run in fifty ended in another state."}, "notes": ["A learned potential took the relaxation's first steps, and DFT finished it. No distortion of lower symmetry was looked for, except any that an order of spins or orbitals brings, so the crystal may be unstable against one.", "The hull is built from a list of measured and predicted phases of these elements, in the same method. Most of those were relaxed by a learned potential and then loosely by DFT, which in a few left the potential's cell as it was.", "The states at the Fermi level are averaged over about 0.1 eV.", "A label such as K1 counts that element's sites, in the structure's order.", "The formation energy is relative to bcc K, bcc Li and F₂ molecules.", "r²SCAN can give a metal moments that are too large, or that the real one lacks, and can choose the wrong order."], "caution": "Some of these results are doubtful; see the notes after them.", "structure": {"cell": {"a": 5.208, "b": 5.624, "c": 21.515}, "sites": [["K", "4a", 0, 0, 0], ["K", "8i", 0, 0, 0.1842], ["Li", "8i", 0, 0, 0.392], ["F", "8i", 0, 0, 0.3067], ["F", "16j", 0.25, 0.25, 0.0858]], "relaxed_in": "r²SCAN", "before_relaxation": {"source": "a calculated one from the Alexandria database", "space_group": "I4/mmm", "cell": {"a": 3.922, "c": 21.791}, "sites": [["K", "2a", 0, 0, 0], ["K", "4e", 0, 0, 0.183], ["Li", "4e", 0, 0, 0.3933], ["F", "4e", 0, 0, 0.3057], ["F", "8g", 0, 0.5, 0.0859]]}}, "values": {"formation_energy_eV_per_atom": -2.742, "energy_above_hull_meV_per_atom": 34, "cohesive_energy_eV_per_atom": 3.74, "band_gap_eV": 0.0, "states_at_fermi_level_per_eV_per_atom": 0.3, "unenhanced_sommerfeld_coefficient_mJ_per_K2_per_mol_of_atoms": 0.71, "density_g_per_cm3": 2.58, "volume_Å3_per_atom": 14.32, "magnetic_order": "ferromagnetic", "kind_of_order_is_decided_in_this_method": false, "net_moment_μB_per_formula_unit": 1.0, "dimensions_of_bonding": 3, "is_polar": false, "nearest_neighbours_Å": {"Li–F": 1.84, "K–F": 2.61}, "neighbours": {"K1": "8 F at 2.66 Å [distorted KF₈ cube]", "K2": "9 F at 2.61 to 2.86 Å", "Li": "5 F (1 at 1.84 and 4 at 1.97 Å) [LiF₅ square pyramid]", "F1": "1 Li at 1.84 Å and 5 K (2 at 2.61, 1 at 2.64 and 2 at 2.82 Å)", "F2": "2 Li at 1.97 Å (152° apart) and 4 K (2 at 2.66 and 2 at 2.86 Å)"}, "shortest_distances_of_other_pairs_Å": {"K–Li": 3.08, "K–K": 3.83, "Li–Li": 3.83}, "lowest_mixture_of_other_formulas": [{"formula": "KF", "space_group": "Fm-3m", "share_of_atoms": 0.364, "formation_energy_eV_per_atom": -2.929, "structure_is_from": "the Materials Project"}, {"formula": "LiF", "space_group": "Fm-3m", "share_of_atoms": 0.364, "formation_energy_eV_per_atom": -3.171, "structure_is_from": "the Materials Project"}, {"formula": "KF2", "space_group": "I4/mmm", "share_of_atoms": 0.273, "formation_energy_eV_per_atom": -2.048, "structure_is_from": "our own calculations"}], "energy_above_that_mixture_meV_per_atom": 34}, "notes_on_the_results": {"notes": ["The crystal's relaxation began in space group I4/mmm with 11 atoms in the primitive cell, and didn't keep that symmetry.", "Through its 5 F, Li shares corners with 4 Li (Li–F–Li 152°). That count leaves out K.", "No other structure of this formula was found to lie lower.", "The magnetic order is undecided, since the lowest states are too close to rank with confidence.", "Its Fermi level lies about 0.4 eV below a gap of about 6.9 eV, with 1 hole between them for every 11 atoms. The crystal's carriers and moments are those of holes in its anions' p bands. A functional without exact exchange spreads such holes too far, and so can a hybrid on the same symmetric structure. A real crystal would probably trap them, on single anions or in bonds between two, and not be a magnetic metal."]}, "run_times": {"relaxation_and_ground_state": ["The learned potential PET-MAD, first guess at the structure, which DFT may not use (11 atoms): 11 s on 4 vCPUs (AMD EPYC).", "r²SCAN single point, 13 runs: from 7 s (11 atoms, 72 k-points, spin-polarised) to 41 s (11 atoms, 243 k-points, spin-polarised, light settings) on 4 vCPUs (Intel Xeon), summing to 4.3 min.", "r²SCAN single point, 15 runs (spin-polarised): from 7 s (22 atoms, 100 k-points, light settings) to 2.6 min (44 atoms, 200 k-points) on 16 vCPUs, summing to 7.0 min.", "r²SCAN relaxation, 3 runs (spin-polarised): from 7 s (11 atoms, 256 k-points, 5 steps) to 86 s (44 atoms, 81 k-points, 9 steps) on 16 vCPUs, summing to 2.3 min.", "r²SCAN single point with band energies, 2 runs (11 atoms, 585 k-points, spin-polarised): 10 s (bands at 20 k-points) and 37 s (bands at 252 k-points) on 16 vCPUs.", "Together these used 3.0 vCPU-hours."]}}